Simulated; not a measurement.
{"formula": "Ce3Rh2Si2", "space_group": "Pbcm", "property": "electric field gradients and quadrupole couplings", "method": {"name": "r²SCAN", "program": "dft", "known_error": "In our tests on 74 crystals, none a known magnet or with a U, 83 quadrupole couplings lay typically 10% from the measured ones, but small ones can be far off, and in four salts with nearly degenerate d orbitals Fe's Mössbauer splittings were mostly 1.6 to 3 times too large."}, "notes": ["The gradients are for atoms at rest. Vzz is the tensor's principal value of largest size. A site's number counts its element's sites in the structure's order.", "Spin–orbit coupling is left out, which can move the gradients at and beside Ce. In our tests it moved some heavy elements' by next to nothing, and Bi's in Bi₂Se₃ by over half.", "The gradients are those of the magnetic state, whose order, uneven filling of the orbitals or slight distortion can give a site a gradient or an asymmetry that the structure's symmetry forbids. Where it makes a site's atoms differ, the largest is given.", "The remaining notes are on the crystal's structure and ground state.", "r²SCAN leaves the 4f electron of trivalent Ce at the Fermi level, which can make an insulator a metal. A partly filled 4f shell has several states in r²SCAN, and a calculation can end in one that is up to 0.1 eV per atom above the lowest.", "r²SCAN can give a metal moments that are too large, or that the real one lacks, and can choose the wrong order."], "caution": "Some of these results are doubtful; see the notes after them.", "values": {"sites": {"Ce1": {"Vzz_1e21_V_per_m2": null}, "Ce2": {"Vzz_1e21_V_per_m2": null}, "Rh": {"Vzz_1e21_V_per_m2": 20.4, "asymmetry": 0.21, "Vzz_axis": "at 88° to its shortest bond (to Si)"}, "Si1": {"Vzz_1e21_V_per_m2": -0.73, "asymmetry": 0.0}, "Si2": {"Vzz_1e21_V_per_m2": -0.25, "asymmetry": 0.04}}}, "structure": {"cell": {"a": 5.644, "b": 7.991, "c": 13.157}, "sites": [["Ce", "4d", 0.1434, 0.2479, 0.25], ["Ce", "8e", 0.3552, 0.6064, 0.5989], ["Rh", "8e", 0.1234, 0.537, 0.0909], ["Si", "4c", 0.1412, 0.25, 0], ["Si", "4d", 0.3491, 0.6017, 0.25]], "relaxed_in": "r²SCAN", "starting_structure": "a calculated one from the Materials Project"}, "ground_state": {"method": "r²SCAN", "program": "dft", "energy_above_hull_meV_per_atom": 0, "magnetic_order": "antiferromagnetic"}, "notes_on_the_results": {"notes": ["In 10²¹ V/m², Vzz comes out as +8.8 (asymmetry 0.25) at Ce1 and +10.5 (asymmetry 0.93) at Ce2. That isn't given as a value, since the f shell may be partly filled, and this calculation can't be relied on for which of its orbitals are filled.", "By Löwdin's projections, Rh's d orbitals hold 8.36 electrons, and dxy + dx²−y² − (dxz + dyz)/2 − dz² is −0.11, with z along the axis of Vzz. These counts move charge from anions to cations, so they compare only between sites with like neighbours, and to about 0.03 electron. A positive imbalance makes Vzz more positive, but uneven p orbitals, which aren't counted, often outweigh it.", "At Si1 and Si2, a coarser mesh of k-points may change the gradient by up to a quarter, or by 0.04 × 10²¹ V/m² where it is small.", "Where the asymmetry is near 1, Vzz's sign and axis say little."]}, "run_times": {"this_property": ["r²SCAN single point with electric field gradients, with its SCF unconverged (28 atoms, 168 k-points, spin-polarised): 33 min on 16 vCPUs (AMD EPYC).", "r²SCAN single point with electric field gradients (28 atoms, 168 k-points, spin-polarised): 18 min on 32 vCPUs (AMD EPYC).", "r²SCAN single point with electric field gradients (28 atoms, 108 k-points, spin-polarised): 53 min on 16 vCPUs (AMD EPYC).", "r²SCAN single point, with its SCF unconverged (28 atoms, 150 k-points, spin-polarised): 21 min on 16 vCPUs (AMD EPYC).", "r²SCAN single point (28 atoms, 150 k-points, spin-polarised): 37 min on 32 vCPUs (AMD EPYC).", "Together these used 58 vCPU-hours."]}}